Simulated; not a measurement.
{"formula": "Rb5Hg2F12", "space_group": "C2/m", "property": "Bader charges", "method": {"name": "r²SCAN, with Bader's analysis of the density", "program": "our DFT code", "known_error": "In our tests on over 100 crystals, our DFT code's and VASP's mean charges of an element differed by 0.01 e in the median, and by about 0.3 e at most, in perchlorates, where our DFT code's match a calculation with all the electrons."}, "notes": ["Sites are numbered by element in the order of the structure's list, and are given only where an element's atoms differ by 0.05 e or more.", "A Bader charge is not an oxidation state: in a salt it's usually smaller, and in an alloy it also counts how the atoms share the space.", "Our own script averages the atoms' charges, and gives any maximum of the density on a bond between two like atoms of a non-metal or metalloid to those atoms.", "Electrons between the atoms, as in an electride, count as an atom's unless the density has a maximum there.", "The values leave out spin–orbit coupling.", "The remaining notes are on the crystal's structure and ground state.", "Without a U, r²SCAN can turn an insulating oxide or halide with moments into a metal.", "r²SCAN can give a metal moments that are too large, or that the real one lacks, and can choose the wrong order."], "caution": "The crystal's structure or ground state is in some doubt; see the notes after the results.", "values": {"mean_charges_e": {"Rb": 0.92, "Hg": 1.42, "F": -0.62}, "charges_of_unlike_sites_e": {"F1": -0.73, "F2": -0.71, "F3": -0.68, "F4": -0.46}, "mean_basin_volumes_Å3": {"Rb": 25.6, "Hg": 18.1, "F": 16.5}}, "structure": {"cell": {"a": 13.373, "b": 7.28, "c": 7.936, "beta": 92.97}, "sites": [["Rb", "2a", 0, 0, 0], ["Rb", "4i", 0.2591, 0, 0.7374], ["Rb", "4i", 0.2786, 0, 0.2609], ["Hg", "4h", 0, 0.2488, 0.5], ["F", "4i", 0.0353, 0, 0.6787], ["F", "4i", 0.4877, 0, 0.3168], ["F", "8j", 0.1551, 0.2443, 0.4752], ["F", "8j", 0.1775, 0.2316, 0.0022]], "relaxed_in": "r²SCAN", "starting_structure": "a calculated one from the Alexandria database"}, "ground_state": {"method": "r²SCAN", "program": "our DFT code", "energy_above_hull_meV_per_atom": 72, "magnetic_order": "ferromagnetic", "kind_of_order_is_decided_in_this_method": false}, "notes_on_the_results": {"notes": ["The basins leave out 6% of the cell, where the density is under 0.001 electrons per bohr³.", "The remaining notes are on the crystal's structure and ground state.", "The magnetic order is undecided, since the lowest states are too close to rank with confidence."]}, "run_times": {"this_property": ["Our DFT code, r²SCAN single point with Bader charges (19 atoms, 288 k-points, spin-polarised): 2.0 min on 16 vCPUs (Intel Xeon)."]}}